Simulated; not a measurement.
{"step": "Hf(NH2)F4* + H* → Hf(NH2)F3* + HF*", "face": "HfN(100)", "about": "Part of a network of reactions for the thermal atomic layer deposition of HfN on itself. The slab was cut from the crystal at rev-vdW-DF2's lattice (a = 4.529 Å), and is 6.9 Å thick, with its lowest 50% of atoms held and Hf and N outermost. In rev-vdW-DF2 it had the lowest surface energy of 6 endings with the film's own formula, of 6 low-index faces that aren't polar, each in its smallest cell. In rev-vdW-DF2's tests of this slab with Cl, CO and an adatom, a finer k-mesh than the energies' moved an energy of adsorption by up to 0.02 eV (1.1%), a wider cell (where the site was the same) by 0.01 eV (0.6%), and more held layers by 0.07 eV (3.0%), where the percentages are of those energies' mean size. Its low work function can bring the program's warning of density in the vacuum, but 7.5 Å more vacuum moved the energies of NH₃, NH₂ and Br by at most 0.001 eV (0.1% of their binding). Vibrations are taken on a rigid slab, so by the reduced mass the stretch of a bond to one of its N, other than H's, can be a quarter or more too low.", "method": "Plane-wave PAW DFT in our DFT code. rev-vdW-DF2 made the structures and vibrations, from starts that learned potentials proposed, and r²SCAN+rVV10, optB88-vdW and RPBE are single points on those structures. optB88-vdW is close kin to rev-vdW-DF2, so their agreement shows little, and RPBE has no dispersion, so it binds large fragments too weakly. A star marks what is adsorbed. Each fragment is alone in its cell on a clean face, where a film that grows is crowded and rough. Energies are electronic, with no zero-point energy unless they say so. The slab is Hf40N40, with its lowest 40 atoms held, in a cell of 1.03 nm² by 25 Å, with a dipole correction. Its k-mesh is 2×2 shifted for structures and 3×3 for energies, which are extrapolated from a Gaussian smearing of 0.2 eV. Each energy had a search for lower electronic states. rev-vdW-DF2's also tested for a magnet, and the other methods have spin only where it found one. Wavenumbers are with the slab held still, so by the reduced mass the stretch of a bond to one of its atoms is too low, by up to about half where that atom is much the lighter. Reactants and products are each at their lowest found, and apart, from runs that aren't among those timed here. Atoms count as bonded within 1.22 times the sum of their covalent radii plus 0.1 Å, and hollows of different stacking aren't told apart.", "search": "The learned potential PET-MAD began 36 scans and 80 guesses with the bonds half made, and refined the lowest. DFT tried 1 of the lowest paths, and a lower one may exist. Moves between sites and conformers are taken to be faster than the step. One calculator jumped between all these structures, which is the likely cause of any warning on its trajectory's energy.", "known_errors": ["Against 15 barriers of small molecules on Ru, Rh, Ir and NiAl, derived from measurements (three are those of functionals that match molecular beams, one of them RPBE), the mean absolute error was 0.41 eV (46% of the mean size) in rev-vdW-DF2, 0.50 (55%) in r²SCAN+rVV10, 0.35 (39%) in optB88-vdW and 0.16 (18%) in RPBE. On average rev-vdW-DF2 put the 7 from the gas 0.56 eV (77%) too low, the 5 splittings on the surface 0.29 eV (31%) too low and the 3 recombinations 0.28 eV (22%) too high. In rev-vdW-DF2, 29 differences between them of over 0.2 eV (0.87 on average) were 58% off, and 86% had the right sign. So rev-vdW-DF2 missed our pass mark (0.2 eV and 25%, with differences under 50% off and 85% right in sign). RPBE met it. Trends between faces are barely tested. No measured case had a halogen, a precursor or a large ligand, or was on Mo or a silicide.", "In all 26 whole reactions that were checked against tabulated enthalpies (of metal halides, carbonyls and RuO₄), all four methods put the way from the gaseous precursor to the film too far uphill, by a mean 1.6 to 1.9 eV a molecule (47% to 57% of the mean size). Their spread doesn't show this error, and how it's shared among the steps is unknown.", "A random 162 steps were searched again on PET-MAD alone, about three times as hard and from another seed. In rev-vdW-DF2 its top was over 0.1 eV lower (about 14% of a typical barrier) in 24, and that much higher in 11. Only 10 of the lower ones were converged saddles that lead to the products, and those were at most 0.5 eV lower.", "As a test of the program alone, VASP made r²SCAN+rVV10 single points on the same structures for 1099 steps of smaller fragments without spin. Its barriers differed from our DFT code's by a mean 0.004 eV (0.6% of their mean size), and by at most 0.03."], "outcome": "On the lowest proposed path DFT couldn't converge this step's saddle, so the barrier is only an estimate, which may be too high or too low. The top is no stationary point: DFT relaxed it with its reacting coordinates held where PET-MAD's path was highest, and with springs on any other bond within the adsorbate that was about to part. Its distances from the slab were held too, as a first relaxation slid away from that point or was otherwise unsound. ", "in_rev-vdW-DF2": {"apart": {"Hf(NH2)F4*": "Hf to 4 Hf and 1 N; F to 1 Hf (×3); N to 1 Hf", "H*": "H to 1 Hf", "Hf(NH2)F3*": "Hf to 4 Hf and 1 N; F to 1 Hf (×3); N to 1 Hf"}, "at_the_top": {"bonds_to_the_slab_Å": {"Hf1–N(s)": [2.22], "Hf1–Hf(s)": [2.87, 3.04, 3.43, 3.78], "F2–Hf(s)": [2.22], "F3–Hf(s)": [2.16], "F5–Hf(s)": [2.47], "N6–Hf(s)": [2.31]}, "own_bonds_Å": {"Hf1–F2": 2.01, "Hf1–F3": 2.05, "Hf1–F4": 1.95, "Hf1–N6": 2.17, "N6–H7": 1.03, "N6–H8": 1.03, "F5–H9": 0.96}, "bader_charge_e": -0.61, "bader_charges_e": {"Hf1": 2.33, "F2": -0.74, "F3": -0.76, "F4": -0.71, "F5": -0.8, "N6": -1.31, "H7": 0.35, "H8": 0.36, "H9": 0.68}, "work_function_eV": {"clean": 2.87, "with_it": 3.69}, "d_band_centre_of_the_bonded_atoms_when_clean_eV": 1.44, "largest_move_of_a_slab_atom_Å": 0.13, "wavenumbers_cm-1": "159i 154i 42 71 85 102 124 133 142 155 201 329 341 365 376 444 464 484 494 513 571 683 780 1508 3224 3310 3380", "structure_Å": "Hf1 0.00 0.00 2.18; F2 0.43 1.96 2.05; F3 1.20 -1.66 2.10; F4 0.35 -0.01 4.10; F5 -2.23 -3.41 2.17; N6 -2.16 0.20 2.24; H7 -2.44 0.91 2.92; H8 -2.67 -0.64 2.53; H9 -2.48 -4.10 1.56; Hf(s) 0.48 1.62 -0.14; Hf(s) 1.47 -1.48 -0.04; Hf(s) -2.59 0.54 -0.01; Hf(s) -1.61 -2.57 -0.07; N(s) -0.58 -0.49 0.10"}}, "notes": ["HF* has no energy, as it relaxed to F* + H*."], "run_times": ["a search for a fragment's poses with the learned potential PET-MAD (88 atoms): 423 s on 16 vCPUs (Intel Xeon).", "a search for a step's saddles with the learned potential PET-MAD (89 atoms): 3,243 s on 16 vCPUs (AMD EPYC).", "rev-vdW-DF2 search for a saddle and its ends in our DFT code, with the learned potential PET-MAD choosing the steps (89 atoms): 2,889 s on 16 vCPUs (Intel Xeon).", "rev-vdW-DF2 relaxation of a slab in our DFT code (80 atoms): 41 s on 16 vCPUs (AMD EPYC).", "rev-vdW-DF2 single point on a slab in our DFT code, with a search for lower electronic states, 3 runs (80 to 89 atoms): 50 to 729 s each on 16 vCPUs (AMD EPYC, Intel Xeon).", "r²SCAN+rVV10 single point on a slab in our DFT code, with a search for lower electronic states, 2 runs (80 to 89 atoms): 185 to 663 s each on 16 vCPUs (AMD EPYC, Intel Xeon).", "optB88-vdW single point on a slab in our DFT code, with a search for lower electronic states, 2 runs (80 to 89 atoms): 68 to 263 s each on 16 vCPUs (AMD EPYC, Intel Xeon).", "RPBE single point on a slab in our DFT code, with a search for lower electronic states, 2 runs (80 to 89 atoms): 60 to 147 s each on 16 vCPUs (AMD EPYC, Intel Xeon).", "rev-vdW-DF2 relaxation of a held top in our DFT code, with the learned potential PET-MAD choosing the steps (89 atoms): 766 s on 16 vCPUs (Intel Xeon).", "rev-vdW-DF2 force constants of an adsorbate by finite differences in our DFT code, 2 runs (89 atoms): 689 to 1,010 s each on 16 vCPUs (AMD EPYC, Intel Xeon)."]}